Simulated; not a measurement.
{"formula": "Ca7In3N2", "space_group": "Cmmm", "property": "optical response and colour of a metal", "method": {"name": "r²SCAN", "program": "dft", "known_error": "In our tests on 21 metals, its reflectance near 633 nm missed the measured one by 4 percentage points in the median, but by 19 to 28 in copper, TiN and AuAl₂, and in an earlier test by 38 in VN."}, "notes": ["The spectrum is that of independent particles, without local fields or spin–orbit coupling. The free electrons' damping isn't calculated, but taken as 0.1 eV. The transitions between bands are smeared by 0.1 eV, and their lifetimes, which would smooth peaks and dips, are left out.", "A reflectance is a flat surface's at normal incidence, and the colour is that of its mirror reflection in daylight. They and ε are means over polarisations. The film is free-standing and has that mean ε, and the sunlight is AM1.5G. The sphere is far smaller than the wavelength, and a value for a range is a mean over photon energy. The dip is the lowest clear local minimum from 390 to 750 nm, and its place is only rough.", "The lowest plasmon is taken as the first energy at which ε₁ rises through zero with an ε₂ under 2, or under 5 if that zero is sharp. The strongest peak of energy loss can lie far higher. Over 8 eV ε₁ often grazes zero, so the plasmon can be many eV wide, and another zero could have counted. Its energy hasn't been tested against measurement."], "structure": {"cell": {"a": 4.895, "b": 24.673, "c": 4.884}, "sites": [["Ca", "2a", 0, 0, 0], ["Ca", "4i", 0, 0.1964, 0], ["Ca", "4i", 0, 0.3991, 0], ["Ca", "4j", 0, 0.0996, 0.5], ["In", "2c", 0.5, 0, 0.5], ["In", "4j", 0, 0.2895, 0.5], ["N", "4i", 0, 0.1026, 0]], "relaxed_in": "r²SCAN", "starting_structure": "a calculated one, made by putting other elements into a structure from the Materials Project or the Crystallography Open Database and relaxing it with the learned potential PET-OMat"}, "values": {"unscreened_plasma_energy_of_free_electrons_eV": 3.26, "least_unscreened_plasma_energy_over_polarisations_eV": 2.39, "polarisation_of_plasmon_and_onset": "along c", "lowest_plasmon_eV": 10.74, "interband_onset_eV": null, "reflectance_percent": {"450 nm": 36, "550 nm": 40, "633 nm": 33, "650 nm": 34}, "permittivity_at_633_nm": {"ε1": 5.8, "ε2": 9.8}, "dip_in_reflectance": {"wavelength_nm": 650, "reflectance_percent": 33}, "interband_ε2": {"0.5 eV": 5.1, "0.75 eV": 5.7, "1 eV": 6.8, "1.25 eV": 5.5, "1.5 eV": 9.1, "2 eV": 9.8, "3 eV": 12, "5 eV": 4.5}, "colour_CIELAB": {"L*": 68, "a*": -5, "b*": 1, "C*": 5}, "sunlight_absorbed_by_an_opaque_piece_percent": 59, "daylight_through_a_10_nm_film_percent": 37, "width_of_hyperbolic_range_eV": 0.19, "absorption_of_a_small_sphere_in_water_um2_per_um3": {"400 to 700 nm": 16, "700 to 1350 nm": 10}, "mean_interband_ε2_from_800_to_2500_nm": 6.3}, "ground_state": {"method": "r²SCAN", "program": "dft", "energy_above_hull_meV_per_atom": 19, "magnetic_order": "none"}, "notes_on_the_results": {"notes": ["The free electrons' plasma energy is 3.26 eV (3.1 along a, 2.4 along b and 4.0 along c). The plasmon is given for light polarised along c, where the crystal conducts best. That polarisation's ε₁ first rises through zero at 1.54 eV, but with an ε₂ of 5.0 that is too damped to count as a plasmon. With such a loss a zero counts only if its width is under a fifth of its energy, and this one's width is 1.02 eV. The lowest zero that is sharp, or has little loss, is the plasmon at 10.74 eV. By axis, the lowest plasmons are: 7.16 eV (a zero at 0.82 eV is too damped) along a, none under 8 eV (a zero at 0.67 eV is too damped) along b and none under 8 eV (a zero at 1.54 eV is too damped) along c.", "Up to 8 eV, the mean ε₂ of the transitions between bands has local peaks of 13 at 2.2 eV, 12 at 3.0 eV and 12 at 3.6 eV. For light polarised along c, the ε₂ of the transitions between bands is already over 1 at 0.3 eV, the lowest energy that is looked at, so no onset is given. A clear window, in which it stays under 1 just above the plasmon, is looked for only where the plasmon lies under 5 eV.", "At 633 nm, by axis, ε is 6.7 + 16i along a, 7.4 + 9.5i along b and 3.2 + 4.0i along c. Depending on the polarisation, it reflects 45% along a, 35% along b and 20% along c, a contrast of 25 points.", "Between 0.5 and 5 eV, a small sphere of it in water absorbs with its most prominent peak at 3.20 eV, where its cross-section for each volume is 32 μm² per μm³ and ε is −1.0 + 8.2i for the polarisation that absorbs most. By 5 eV that cross-section has risen further, to 91. The sphere's plasmon needs ε₁ near −3.5 and a small ε₂.", "From 0.86 eV to 1.05 eV the crystal is hyperbolic: ε₁ is negative for one polarisation and positive for another, and in both larger in size than ε₂. The loss matters least at 0.96 eV, where ε is 5.0 + 11i along a, 7.7 + 4.8i along b and −9.4 + 6.0i along c. Its lower end is set by the positive ε₁, and just beyond it ε is 5.3 + 5.4i along b. Its upper end is set by the negative ε₁, and just beyond it ε is −6.4 + 6.5i along c."]}, "run_times": {"this_property": ["r²SCAN single point with independent-particle optics (12 atoms, 243 k-points, 178 bands, k·p interpolation between the k-points): 2.5 min on 4 vCPUs (AMD EPYC)."]}}